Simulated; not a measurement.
{"formula": "Ta3NiC", "space_group": "Cmcm", "property": "optical response and colour of a metal", "method": {"name": "r²SCAN", "program": "dft", "known_error": "In our tests on 21 metals, its reflectance near 633 nm missed the measured one by 4 percentage points in the median, but by 19 to 28 in copper, TiN and AuAl₂, and in an earlier test by 38 in VN."}, "notes": ["The spectrum is that of independent particles, without local fields or spin–orbit coupling. The free electrons' damping isn't calculated, but taken as 0.1 eV. The transitions between bands are smeared by 0.1 eV, and their lifetimes, which would smooth peaks and dips, are left out.", "A reflectance is a flat surface's at normal incidence, and the colour is that of its mirror reflection in daylight. They and ε are means over polarisations. The film is free-standing and has that mean ε, and the sunlight is AM1.5G. The sphere is far smaller than the wavelength, and a value for a range is a mean over photon energy.", "The lowest plasmon is taken as the first energy at which ε₁ rises through zero with an ε₂ under 2, or under 5 if that zero is sharp. The strongest peak of energy loss can lie far higher. Over 8 eV ε₁ often grazes zero, so the plasmon can be many eV wide, and another zero could have counted. Its energy hasn't been tested against measurement."], "structure": {"cell": {"a": 3.179, "b": 10.482, "c": 8.379}, "sites": [["Ta", "4c", 0, 0.0582, 0.25], ["Ta", "8f", 0, 0.3659, 0.0562], ["Ni", "4c", 0, 0.7462, 0.25], ["C", "4a", 0, 0, 0]], "relaxed_in": "r²SCAN", "starting_structure": "a calculated one from the Alexandria database"}, "values": {"unscreened_plasma_energy_of_free_electrons_eV": 3.53, "least_unscreened_plasma_energy_over_polarisations_eV": 2.65, "polarisation_of_plasmon_and_onset": "along a", "lowest_plasmon_eV": 20.77, "interband_onset_eV": null, "reflectance_percent": {"450 nm": 45, "550 nm": 53, "633 nm": 57, "650 nm": 57}, "permittivity_at_633_nm": {"ε1": 0.4, "ε2": 24}, "interband_ε2": {"0.5 eV": 59, "0.75 eV": 48, "1 eV": 32, "1.25 eV": 24, "1.5 eV": 27, "2 eV": 23, "3 eV": 14, "5 eV": 12}, "colour_CIELAB": {"L*": 78, "a*": 2, "b*": 8, "C*": 8}, "sunlight_absorbed_by_an_opaque_piece_percent": 44, "daylight_through_a_10_nm_film_percent": 24, "width_of_hyperbolic_range_eV": 0.0, "absorption_of_a_small_sphere_in_water_um2_per_um3": {"400 to 700 nm": 14, "700 to 1350 nm": 4.5}, "mean_interband_ε2_from_800_to_2500_nm": 36}, "ground_state": {"method": "r²SCAN", "program": "dft", "energy_above_hull_meV_per_atom": 58, "magnetic_order": "none"}, "notes_on_the_results": {"notes": ["The free electrons' plasma energy is 3.53 eV (4.6 along a, 3.0 along b and 2.7 along c). The plasmon is given for light polarised along a, where the crystal conducts best. That polarisation's ε₁ first rises through zero at 1.32 eV, but with an ε₂ of 25 that is too damped to count as a plasmon. The lowest zero that is sharp, or has little loss, is the plasmon at 20.77 eV.", "For light polarised along a, the ε₂ of the transitions between bands is already over 1 at 0.3 eV, the lowest energy that is looked at, so no onset is given. A clear window, in which it stays under 1 just above the plasmon, is looked for only where the plasmon lies under 5 eV.", "At 633 nm, by axis, ε is −1.2 + 24i along a, −3.3 + 24i along b and 5.8 + 25i along c. Depending on the polarisation, it reflects 57% along a, 59% along b and 54% along c, a contrast of 5 points.", "The absorption of a small sphere of it in water has no strong, clear peak between 0.5 and 5 eV, but rises to 41 μm² per μm³ by 5 eV. The sphere's plasmon needs ε₁ near −3.5 and a small ε₂.", "From 4.90 eV to 6.68 eV, ε₁ is negative for one polarisation and positive for another, and that is the widest of several such stretches. But to count as hyperbolic it has to be larger in size than ε₂ in both, and no such range is 0.05 eV wide. Within that stretch it comes nearest at 6.08 eV, where ε is −2.2 + 10i along a, −0.68 + 9.5i along b and 1.1 + 9.4i along c."]}, "run_times": {"this_property": ["r²SCAN single point with independent-particle optics (10 atoms, 432 k-points, 216-point k-mesh for the optics, 147 bands, k·p interpolation between the k-points): 2.6 min on 4 vCPUs (Intel Xeon)."]}}